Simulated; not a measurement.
{"material": "Be(0001) on YSi(010) (CrB structure)", "family": "metal films on silicides and a germanide", "design": {"metal": "Be(0001)", "substrate": "YSi(010)"}, "interface": "Be(0001) on YSi(010) (CrB structure)", "metal_structure": "hcp", "model": "A clean film on a clean face, at 0 K. It is strained to a common cell with at least six of its atoms to a layer, and never to a smaller one or a multiple of that, even where the two lattices match, so it usually meets the face at many different sites. The work of adhesion is the work to part them, or twice the metal's surface energy if that is less. The contact angle follows from it by the Young–Dupré equation.", "method": "r²SCAN+rVV10 with PAW at 450 eV, in the DFT code. The learned potential PET-MAD searched for the face's reconstruction and the film's placing, and DFT relaxed the lowest that it found, with the ceramic's lower half held and the film's outer layers rigid. There is no dipole correction. Each material's crystal and surface energy, and an insulator's band edges, were calculated once beforehand, and aren't among this design's timed runs.", "check_against_measurements": {"summary": "No measurement of wetting was found for these crystals, so the values are unchecked. On insulating oxides and halides, the same method's changes were 0.73 J/m² off, against 0.84 for predicting none.", "properties": {}}, "work_of_adhesion_J_per_m2": 2.3, "work_to_part_J_per_m2": 2.3, "work_to_part_before_sides_relax_J_per_m2": 2.62, "work_to_part_by_PET_MAD_J_per_m2": 1.91, "given_back_as_sides_relax_J_per_m2": {"film": 0.13, "ceramic": 0.18}, "contact_angle_degrees": 81, "metal_surface_energy_J_per_m2": 1.99, "ceramic_surface_energy_mean_of_both_faces_J_per_m2": 1.23, "first_layer_above_highest_ceramic_atom_angstrom": 2.48, "first_layer_to_nearest_ceramic_atom": {"Be–Y": {"least_angstrom": 2.68, "mean_angstrom": 3.0, "film_atoms": 19, "film_atoms_near_the_least": 9, "near_means_within_angstrom": 0.35}, "Be–Si": {"least_angstrom": 2.99, "mean_angstrom": 3.78, "film_atoms": 19, "film_atoms_near_the_least": 2, "near_means_within_angstrom": 0.35}}, "in_the_top_angstrom_of_a_cell_of_the_bare_face": "1 Y and 1 Si", "area_angstrom2": 81.9, "film_principal_strains": [0.0154, -0.0399], "angle_as_laid_between_film_shortest_in_plane_bond_and_face_shortest_repeat_degrees": 5.8, "k_mesh": [5, 2, 1], "crystals": ["YSi is indexed in Cmcm, with a = 4.275 Å, b = 10.536 Å, c = 3.833 Å, as DFT relaxed it. It started from the Materials Project's entry mp-9972, which PET-MAD relaxed first."], "structure_relaxed_by_PET_MAD": {"cell_angstrom": [[-4.275, 3.833, 0.0], [-8.55, -11.499, 0.0], [0.0, 0.0, 27.273]], "elements": ["Y", "Y", "Y", "Y", "Y", "Si", "Si", "Si", "Si", "Si", "Si", "Si", "Si", "Si", "Si", "Y", "Y", "Y", "Y", "Y", "Y", "Y", "Y", "Y", "Y", "Si", "Si", "Si", "Si", "Si", "Si", "Si", "Si", "Si", "Si", "Y", "Y", "Y", "Y", "Y", "Be", "Be", "Be", "Be", "Be", "Be", "Be", "Be", "Be", "Be", "Be", "Be", "Be", "Be", "Be", "Be", "Be", "Be", "Be", "Be", "Be", "Be", "Be", "Be", "Be", "Be", "Be", "Be", "Be", "Be", "Be", "Be", "Be", "Be", "Be", "Be", "Be", "Be", "Be", "Be", "Be", "Be", "Be", "Be", "Be", "Be", "Be", "Be", "Be", "Be", "Be", "Be", "Be", "Be", "Be", "Be", "Be", "Be", "Be", "Be", "Be", "Be", "Be", "Be", "Be", "Be", "Be", "Be", "Be", "Be", "Be", "Be", "Be", "Be", "Be", "Be"], "positions_angstrom": [[-8.55, -4.792, 5.5], [-4.275, -0.958, 5.5], [-4.275, -4.792, 5.5], [-8.55, -8.625, 5.5], [-4.275, 2.875, 5.5], [-10.688, -6.708, 6.094], [-6.413, -2.875, 6.094], [-6.413, -6.708, 6.094], [-2.138, 0.958, 6.094], [-2.138, -2.875, 6.094], [-6.413, -8.624, 7.699], [-6.413, -0.958, 7.699], [-6.413, -4.791, 7.699], [-10.688, -8.624, 7.699], [-2.138, -0.958, 7.699], [-8.55, -6.708, 8.384], [-4.275, -2.875, 8.384], [-8.55, -2.875, 8.384], [-8.55, -10.541, 8.384], [-4.275, 0.958, 8.384], [-6.412, -8.626, 10.729], [-6.407, -0.963, 10.705], [-6.4, -4.804, 10.72], [-10.702, -8.613, 10.727], [-2.149, -0.946, 10.71], [-8.551, -6.71, 11.402], [-4.269, -2.879, 11.376], [-8.535, -2.888, 11.382], [-8.568, -10.528, 11.388], [-4.294, 0.97, 11.38], [-8.521, -4.8, 12.928], [-4.282, -0.953, 12.896], [-4.241, -4.804, 12.906], [-8.572, -8.616, 12.936], [-4.313, 2.89, 12.919], [-10.742, -6.699, 13.838], [-6.347, -2.861, 13.804], [-6.337, -6.708, 13.832], [-2.212, 0.943, 13.817], [-2.158, -2.877, 13.797], [-11.696, -4.28, 16.309], [-9.713, -5.087, 16.298], [-11.952, -2.076, 16.363], [-13.501, -5.705, 16.266], [-11.481, -6.501, 16.483], [-13.731, -3.459, 16.38], [-15.296, -7.088, 16.476], [-13.268, -7.892, 16.188], [-11.22, -8.702, 16.302], [-15.065, -9.294, 16.362], [-13.049, -10.149, 16.254], [-16.904, -10.725, 16.271], [-14.858, -11.543, 16.393], [-17.105, -8.518, 15.989], [-18.722, -12.159, 16.312], [-16.671, -12.957, 16.137], [-18.925, -9.929, 16.453], [-18.483, -14.367, 16.475], [-16.458, -15.152, 16.292], [-12.976, -4.531, 18.142], [-10.949, -5.321, 18.196], [-13.208, -2.302, 18.18], [-14.773, -5.927, 18.198], [-12.766, -6.75, 18.186], [-10.729, -7.554, 18.203], [-16.59, -7.355, 18.166], [-14.55, -8.152, 18.19], [-12.527, -8.97, 18.113], [-16.357, -9.566, 18.14], [-14.326, -10.37, 18.181], [-18.156, -10.979, 18.181], [-16.132, -11.787, 18.144], [-14.101, -12.588, 18.175], [-19.953, -12.386, 18.165], [-17.926, -13.189, 18.169], [-15.914, -14.0, 18.184], [-11.189, -3.109, 18.206], [-17.703, -15.417, 18.176], [-11.717, -4.278, 19.988], [-9.692, -5.086, 19.988], [-11.942, -2.059, 19.988], [-13.517, -5.691, 19.988], [-11.492, -6.498, 19.988], [-13.742, -3.472, 19.988], [-15.317, -7.103, 19.988], [-13.292, -7.91, 19.988], [-11.267, -8.717, 19.988], [-15.092, -9.322, 19.988], [-13.067, -10.129, 19.988], [-16.892, -10.734, 19.988], [-14.867, -11.541, 19.988], [-17.117, -8.515, 19.988], [-18.692, -12.146, 19.988], [-16.667, -12.953, 19.988], [-18.918, -9.927, 19.988], [-18.468, -14.366, 19.988], [-16.442, -15.173, 19.988], [-12.992, -4.48, 21.773], [-10.967, -5.287, 21.773], [-13.217, -2.261, 21.773], [-14.792, -5.892, 21.773], [-12.767, -6.699, 21.773], [-10.742, -7.506, 21.773], [-16.592, -7.305, 21.773], [-14.567, -8.112, 21.773], [-12.542, -8.919, 21.773], [-16.367, -9.524, 21.773], [-14.342, -10.331, 21.773], [-18.168, -10.936, 21.773], [-16.142, -11.743, 21.773], [-14.117, -12.55, 21.773], [-19.968, -12.348, 21.773], [-17.942, -13.155, 21.773], [-15.917, -13.962, 21.773], [-11.192, -3.068, 21.773], [-17.718, -15.374, 21.773]]}, "structure_relaxed_by_DFT": {"cell_angstrom": [[-4.275, 3.833, 0.0], [-8.55, -11.499, 0.0], [0.0, 0.0, 27.273]], "elements": ["Y", "Y", "Y", "Y", "Y", "Si", "Si", "Si", "Si", "Si", "Si", "Si", "Si", "Si", "Si", "Y", "Y", "Y", "Y", "Y", "Y", "Y", "Y", "Y", "Y", "Si", "Si", "Si", "Si", "Si", "Si", "Si", "Si", "Si", "Si", "Y", "Y", "Y", "Y", "Y", "Be", "Be", "Be", "Be", "Be", "Be", "Be", "Be", "Be", "Be", "Be", "Be", "Be", "Be", "Be", "Be", "Be", "Be", "Be", "Be", "Be", "Be", "Be", "Be", "Be", "Be", "Be", "Be", "Be", "Be", "Be", "Be", "Be", "Be", "Be", "Be", "Be", "Be", "Be", "Be", "Be", "Be", "Be", "Be", "Be", "Be", "Be", "Be", "Be", "Be", "Be", "Be", "Be", "Be", "Be", "Be", "Be", "Be", "Be", "Be", "Be", "Be", "Be", "Be", "Be", "Be", "Be", "Be", "Be", "Be", "Be", "Be", "Be", "Be", "Be", "Be"], "positions_angstrom": [[-8.55, -4.792, 5.5], [-4.275, -0.958, 5.5], [-4.275, -4.792, 5.5], [-8.55, -8.625, 5.5], [-4.275, 2.875, 5.5], [-10.688, -6.708, 6.094], [-6.413, -2.875, 6.094], [-6.413, -6.708, 6.094], [-2.138, 0.958, 6.094], [-2.138, -2.875, 6.094], [-6.413, -8.624, 7.699], [-6.413, -0.958, 7.699], [-6.413, -4.791, 7.699], [-10.688, -8.624, 7.699], [-2.138, -0.958, 7.699], [-8.55, -6.708, 8.384], [-4.275, -2.875, 8.384], [-8.55, -2.875, 8.384], [-8.55, -10.541, 8.384], [-4.275, 0.958, 8.384], [-6.411, -8.624, 10.726], [-6.404, -0.961, 10.72], [-6.401, -4.798, 10.721], [-10.695, -8.617, 10.724], [-2.144, -0.954, 10.722], [-8.549, -6.707, 11.395], [-4.267, -2.88, 11.392], [-8.538, -2.885, 11.383], [-8.558, -10.531, 11.388], [-4.279, 0.966, 11.39], [-8.532, -4.794, 12.906], [-4.276, -0.954, 12.912], [-4.246, -4.803, 12.903], [-8.563, -8.619, 12.906], [-4.298, 2.885, 12.908], [-10.736, -6.7, 13.835], [-6.354, -2.869, 13.81], [-6.344, -6.699, 13.824], [-2.199, 0.946, 13.818], [-2.146, -2.878, 13.811], [-11.7, -4.272, 16.306], [-9.715, -5.079, 16.298], [-11.955, -2.061, 16.36], [-13.511, -5.696, 16.277], [-11.487, -6.484, 16.47], [-13.737, -3.459, 16.382], [-15.3, -7.079, 16.462], [-13.279, -7.893, 16.207], [-11.229, -8.698, 16.309], [-15.079, -9.288, 16.37], [-13.059, -10.143, 16.256], [-16.914, -10.719, 16.277], [-14.859, -11.531, 16.396], [-17.112, -8.51, 15.903], [-18.721, -12.149, 16.325], [-16.677, -12.951, 16.141], [-18.935, -9.923, 16.441], [-18.488, -14.368, 16.458], [-16.462, -15.148, 16.307], [-12.972, -4.543, 18.13], [-10.94, -5.327, 18.208], [-13.207, -2.307, 18.186], [-14.77, -5.931, 18.201], [-12.766, -6.76, 18.196], [-10.728, -7.559, 18.204], [-16.59, -7.372, 18.163], [-14.548, -8.158, 18.194], [-12.523, -8.979, 18.103], [-16.352, -9.574, 18.154], [-14.323, -10.376, 18.181], [-18.152, -10.982, 18.184], [-16.127, -11.799, 18.139], [-14.094, -12.592, 18.179], [-19.944, -12.393, 18.172], [-17.918, -13.194, 18.165], [-15.907, -14.006, 18.194], [-11.187, -3.115, 18.205], [-17.704, -15.426, 18.177], [-11.717, -4.279, 19.994], [-9.692, -5.086, 19.994], [-11.942, -2.06, 19.994], [-13.517, -5.691, 19.994], [-11.492, -6.498, 19.994], [-13.742, -3.472, 19.994], [-15.317, -7.103, 19.994], [-13.292, -7.91, 19.994], [-11.267, -8.717, 19.994], [-15.092, -9.322, 19.994], [-13.067, -10.129, 19.994], [-16.892, -10.735, 19.994], [-14.867, -11.542, 19.994], [-17.117, -8.516, 19.994], [-18.692, -12.147, 19.994], [-16.667, -12.954, 19.994], [-18.917, -9.928, 19.994], [-18.467, -14.366, 19.994], [-16.442, -15.173, 19.994], [-12.992, -4.481, 21.779], [-10.967, -5.288, 21.779], [-13.217, -2.262, 21.779], [-14.792, -5.893, 21.779], [-12.767, -6.7, 21.779], [-10.742, -7.507, 21.779], [-16.592, -7.305, 21.779], [-14.567, -8.112, 21.779], [-12.542, -8.919, 21.779], [-16.367, -9.524, 21.779], [-14.342, -10.331, 21.779], [-18.167, -10.936, 21.779], [-16.142, -11.743, 21.779], [-14.117, -12.55, 21.779], [-19.967, -12.349, 21.779], [-17.942, -13.156, 21.779], [-15.917, -13.962, 21.779], [-11.192, -3.068, 21.779], [-17.717, -15.375, 21.779]]}, "notes_on_the_results": {"warnings": ["The ceramic's top, from which the height is taken, is at its highest Y, and 0.26 Å above the bare face's. Of the atoms in its outer 1 Å, 5 of 5 Y have risen by 0.24 to 0.26 Å. The rest have kept their heights within 0.1 Å."]}, "run_times": ["search of a film's placings with PET-MAD (116 atoms): 69 s on 16 vCPUs (AMD EPYC).", "r²SCAN+rVV10 relaxation of a slab, 5 runs (40 to 116 atoms): 31 to 212 s each on 16 vCPUs (AMD EPYC, Intel Xeon)."]}